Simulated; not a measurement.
{"formula": "MnH2Br6", "space_group": "C2/c", "property": "magnetocrystalline anisotropy and orbital moments", "method": {"name": "r²SCAN with spin–orbit coupling, in the projected form, by second variation", "program": "dft", "known_error": "On insulators with first-row d³ or high-spin d⁵ ions in our tests, it missed the measured anisotropy by up to 0.35 meV per magnetic atom. On eight of those in the DFT code, second variation missed by up to 0.13 meV, which was half of that crystal's measured value, and gave the wrong sign for one with a tiny anisotropy. r²SCAN has no unique form for spins that can tilt. On 60 random magnets with small cells, in the DFT code but with older PAW data and coarser k-meshes, the spin–orbit part in its multicollinear form, which we trust less, differed from the projected form's by a median of 21%, and had the other sign for 6. In the projected form, second variation came within 10% of self-consistent runs for 56 of the 58 of those that had both."}, "notes": ["These values belong to the calculated collinear order, which may well not be the real one, and another order would have others.", "None of the insulators with first-row d³ or high-spin d⁵ ions that we set against measurement had a measured anisotropy over 0.3 meV per magnetic atom. Where the calculated one was larger, PBE and r²SCAN have differed by as much as a factor of two or three.", "The anisotropy is for 0 K, and includes the dipolar energy. We haven't tested the orbital moments against measurements.", "An element's sites are numbered as they come in the structure.", "The remaining notes are on the crystal's structure and ground state.", "In our tests on five chlorides and bromides, the gap in r²SCAN with a U was up to 1.5 eV too narrow.", "r²SCAN+U+rVV10 can choose the wrong magnetic order, or give one to a crystal that really has none."], "caution": "The crystal's structure or ground state is in some doubt; see the notes after the results.", "values": {"anisotropy_constant_MJ_per_m3": 0.67, "anisotropy_energy_meV_per_magnetic_atom": 0.97, "easy_axis": "[0.19 0 1]", "hard_axis": "[1 0 −0.61]", "direction_is_clear_of_the_known_error": true, "spin_magnetisation_T": 0.15, "orbital_moments_μB": {"spins along [0.19 0 1]": {"Mn": 0.062, "Br1": 0.014, "Br2": 0.038}, "spins along b": {"Mn": 0.044, "Br1": 0.014, "Br2": 0.018}}}, "structure": {"cell": {"a": 12.989, "b": 11.445, "c": 6.234, "beta": 96.03}, "sites": [["Mn", "4e", 0, 0.0895, 0.25], ["H", "8f", 0.1264, 0.4784, 0.8098], ["Br", "8f", 0.1084, 0.0729, 0.5997], ["Br", "8f", 0.1135, 0.2345, 0.1322], ["Br", "8f", 0.1287, 0.4051, 0.6208]], "relaxed_in": "r²SCAN+U+rVV10 (U = 1.7 eV on Mn)", "starting_structure": "a guess, made by putting other elements into another crystal's structure, and relaxing or resizing it with learned potentials"}, "ground_state": {"method": "r²SCAN+U+rVV10", "program": "dft", "energy_above_hull_meV_per_atom": 114, "magnetic_order": "ferromagnetic", "kind_of_order_is_decided_in_this_method": false}, "notes_on_the_results": {"notes": ["Spin–orbit coupling is added to the collinear state by second variation. In r²SCAN the spin moments within atomic spheres are Mn 3.11, Br1 −0.08, Br2 −0.04 μB. This calculation leaves out the U, so its moments and gap differ from the ground state's. Without spin–orbit coupling, and on a rough k-mesh, the gap is about 0.4 eV.", "The easiest direction is [0.19 0 1]. Spins along b cost 0.97 meV per magnetic atom more, and along [1 0 −0.61], the hardest, 1.15. The barrier between the first two is K = 0.67 MJ/m³.", "In meV per magnetic atom, the energy along b less that along [0.19 0 1] is made of +0.96 from spin–orbit coupling in second variation and +0.01 from the dipolar fields between the atoms (without a sample's shape). Half the change in each element's spin–orbit energy is Mn +0.04, H +0.00, Br +0.92. That splits what two elements cause together equally between them, and would add up to the first part if second order were exact.", "Orbital moments are means over a site's atoms, projected on orthogonalised (Löwdin) atomic orbitals, in second variation, and positive where parallel to the atom's spin.", "The anisotropy field 2|K|/M would be 11.2 T and the hardness 6.06, but no field, magnetic hardness or energy product is given as a value where μ₀M is under 0.2 T.", "The dipolar part is summed over the spin density of the run without spin–orbit coupling. It leaves out each atom's field on itself, taking an atom to be all the points that lie nearest to it.", "In its projected form, r²SCAN sees the spin density only along the direction that is being tested, so a tilt of the spins away from that direction has no exchange field.", "The finest k-mesh has 720 points, with a smearing of 0.1 eV. The directions are compared by their free energies at that smearing. The PAW data and the cutoff, of 561 eV, are the defaults of the DFT code.", "The remaining notes are on the crystal's structure and ground state.", "The crystal's relaxation moved far from the starting structure.", "The magnetic order is undecided, since the lowest states are too close to rank with confidence."]}, "run_times": {"this_property": ["r²SCAN single point (18 atoms, 90 k-points, spin-polarised): 54 s on 8 vCPUs (Intel Xeon).", "NumPy and SciPy, dipolar sum over the spin density: 28 s on 8 vCPUs (Intel Xeon).", "r²SCAN single point with force-theorem magnetic anisotropy, continued from the converged state (18 atoms, 90 k-points, 720-point k-mesh for the non-self-consistent bands, spin-polarised): 6.8 min on 8 vCPUs (Intel Xeon).", "Together these used 65 vCPU-minutes."]}}